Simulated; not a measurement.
{"formula": "UCu2Si2", "space_group": "I4/mmm", "property": "surface energy and work function", "of": {"face": "(0 0 1)", "terminations": ["Si, with U at 1.19 Å beneath it as cut", "2 Cu, with Si at 1.30 Å beneath it as cut"]}, "method": {"name": "r²SCAN on a slab", "program": "dft", "known_error": "In our r²SCAN tests on four faces of Fe and Ni, work functions were 0.25 to 1.0 eV too low, and Fe's mean surface energy matched measurement; other magnets' are untested."}, "notes": ["The slab was started in the crystal's magnetic order, and no other was tried at the face.", "Its f electrons can settle in other orbitals than the crystal's, which isn't checked directly. In our tests that moved a metal's surface energy by about 0.1 J/m², and made an oxide's far too high.", "The surface stress is rough: in our test on one face of a metal, it went from 0.8 to 1.9 N/m with the mesh and the thickness.", "The moments are sizes, for each element's outermost atoms, however deep those lie. Each is within a sphere whose radius is about 0.4 of its atom's shortest bond, so a change in that bond at the face changes the value by that alone.", "The cut breaks 25.2 Cu–Si (2.38 Å) and 25.2 U–Cu (3.19 Å) bonds per nm², for the two new faces together.", "The slab's two sides differ, so its energy and stress are their means, and any pair of numbers is in the order of the terminations.", "The slab is bare and stoichiometric. A learned potential (PET-OMat) chose its cut and starting positions, from which r²SCAN relaxed it, with its middle held. A reconstruction may have been missed, and no other thickness was tried.", "The values leave out spin–orbit coupling.", "The remaining notes are on the crystal's structure and ground state.", "A partly filled 5f shell has several states in r²SCAN, and a calculation can end in one that is up to 0.1 eV per atom above the lowest, with another gap and another ranking of the magnetic orders. In our tests, r²SCAN's volumes for metals with moments on uranium ran from 4% too small to 7% too large.", "DFT can miss strong correlation in the 5f bands of uranium, so the real states at the Fermi level may be quite different.", "r²SCAN can give a metal moments that are too large, or that the real one lacks, and can choose the wrong order."], "caution": "Some of these results are doubtful; see the notes after them.", "values": {"mean_surface_energy_J_per_m2": 1.89, "work_function_eV": [4.66, 4.39], "mean_tensile_surface_stress_averaged_over_directions_N_per_m": 1.6, "outer_atoms_move_out_from_slab_middle_A": [{"Si": -0.06}, {"Cu": -0.14}], "moment_within_spheres_of_topmost_atoms_μB": [{"U": 2.22}, {"U": 2.33}], "their_moment_within_spheres_in_the_crystal_μB": [{"U": 2.34}, {"U": 2.34}]}, "structure": {"cell": {"a": 3.983, "c": 9.992}, "sites": [["U", "2a", 0, 0, 0], ["Cu", "4d", 0, 0.5, 0.25], ["Si", "4e", 0, 0, 0.3807]], "relaxed_in": "r²SCAN", "starting_structure": "a measured one from the Crystallography Open Database", "slab": {"atoms": 20, "thickness_A": 20.0, "surface_cell": {"a": 3.98, "b": 3.98, "gamma": 90.0}}}, "ground_state": {"method": "r²SCAN", "program": "dft", "energy_above_hull_meV_per_atom": 0, "magnetic_order": "antiferromagnetic"}, "notes_on_the_results": {"notes": ["Those differ slightly, which adds to the error of any difference between the runs, and can by itself fail a check.", "The remaining notes are on the crystal's structure and ground state.", "The ground state's moments on uranium are the spins alone, without the orbital moments that spin–orbit coupling brings. The real moments on uranium, and their order, may be quite different, and in many such metals they vanish."]}, "run_times": {"this_property": ["The learned potential PET-OMat, first guess at the structure, which DFT may not use (10 atoms): 9 s on 4 vCPUs (AMD EPYC).", "The learned potential PET-OMat, screening and relaxations of candidate slabs, 3 runs (at most 96 atoms): from 37 s (1 face) to 2.2 min (13 faces) on 16 vCPUs (AMD EPYC), summing to 3.6 min.", "r²SCAN relaxation in a fixed cell, with its SCF unconverged, 2 runs (spin-polarised, cell with vacuum): 14 min (50 atoms, 30 k-points) and 17 min (30 atoms, 40 k-points) on 16 vCPUs (AMD EPYC).", "r²SCAN relaxation in a fixed cell, 2 runs (spin-polarised, cell with vacuum, 5 steps): 44 min (30 atoms, 40 k-points) and 2.6 h (50 atoms, 30 k-points) on 32 vCPUs (AMD EPYC).", "r²SCAN relaxation in a fixed cell, 2 runs (spin-polarised, cell with vacuum, 5 steps): 4.7 min (20 atoms, 100 k-points) and 38 min (30 atoms, 40 k-points) on 16 vCPUs (AMD EPYC).", "r²SCAN single point, with its SCF unconverged, 3 runs (spin-polarised, cell with vacuum): from 25 min (30 atoms, 84 k-points) to 55 min (50 atoms, 56 k-points) on 16 vCPUs (AMD EPYC), summing to 1.9 h.", "r²SCAN single point, 3 runs (spin-polarised, cell with vacuum): from 57 min (30 atoms, 84 k-points) to 1.9 h (50 atoms, 56 k-points) on 32 vCPUs (Intel Xeon), summing to 4.3 h.", "r²SCAN single point, 3 runs (spin-polarised): from 3.5 min (20 atoms, 196 k-points, cell with vacuum) to 3.9 min (10 atoms, 1,512 k-points) on 16 vCPUs (AMD EPYC), summing to 11 min.", "r²SCAN single point (10 atoms, 1,372 k-points, spin-polarised): 23 s on 16 vCPUs (AMD EPYC).", "Together these used 301 vCPU-hours.", "These runs were for 4 cuts of its faces together."]}}